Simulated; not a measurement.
{"formula": "K3Lu(PO4)2", "space_group": "P-3", "property": "refractive index and optical absorption", "method": {"name": "r²SCAN by independent particles, moved to HSE06's gap, without excitons, local fields, phonons or spin–orbit coupling", "program": "dft", "known_error": "In our tests on 54 crystals with direct gaps over 1.2 eV, it missed the refractive index measured below the gap by 3% on average, while Abbe numbers were about a quarter too high, and absorption near the edge was often only half the measured."}, "notes": ["r²SCAN puts lutetium's filled 4f level too high, so it may form the valence top here or mix into it, where a real crystal's doesn't.", "The onsets share the error of HSE06's gap. In our tests on 19 crystals other than halides to which it gave over 6 eV, HSE06 missed the measured gap, mostly an edge of absorption, by 0.65 eV on average, and was usually too narrow.", "The remaining notes are on the crystal's structure and ground state.", "The gap in r²SCAN is typically 20 to 30% too narrow, by our tests."], "structure": {"cell": {"a": 9.627, "c": 7.666}, "sites": [["K", "1a", 0, 0, 0], ["K", "2d", "1/3", "2/3", 0.0094], ["K", "6g", 0.0016, 0.3345, 0.2516], ["Lu", "1b", 0, 0, 0.5], ["Lu", "2d", "1/3", "2/3", 0.535], ["P", "6g", 0.0128, 0.6723, 0.2662], ["O", "6g", 0.0085, 0.1867, 0.6693], ["O", "6g", 0.0719, 0.7021, 0.0796], ["O", "6g", 0.1396, 0.6624, 0.3835], ["O", "6g", 0.1498, 0.4853, 0.713]], "relaxed_in": "r²SCAN", "starting_structure": "a measured one from the Crystallography Open Database"}, "values": {"refractive_index_at_long_wavelengths": 1.61, "electronic_permittivity": 2.6, "refractive_index_at_589_nm": 1.63, "refractive_index_at_589_nm_by_polarisation": {"across c": 1.63, "along c": 1.62}, "birefringence_at_long_wavelengths": 0.008, "birefringence_at_589_nm": 0.008, "abbe_number": 71, "onset_of_direct_absorption_at_1_per_μm_eV": 7.88, "onset_above_band_gap_eV": 1.0, "onset_of_direct_absorption_at_10_per_μm_eV": 8.11, "direct_absorption_at_589_nm_per_μm": 0, "efficiency_of_an_ideal_solar_cell_0.5_μm_thick_by_direct_absorption_percent": 0.0}, "ground_state": {"method": "r²SCAN", "program": "dft", "energy_above_hull_meV_per_atom": 0, "magnetic_order": "none"}, "notes_on_the_results": {"notes": ["Every transition is moved up by 1.08 eV, which makes the least direct gap 6.90 eV, as in HSE06. The band gap in HSE06 is 6.87 eV, and without phonons nothing is absorbed between the two.", "The transition across r²SCAN's least direct gap, at Γ, is forbidden or nearly so: its Kane energy 2|p|²/m is under 0.01 eV. The first transition at that point whose mean Kane energy is 1 eV or more lies 1.00 eV higher.", "Direct absorption that is under 1 per μm, but can still matter in a thick piece, begins at the least direct gap of 6.90 eV.", "Some polarisation reaches 1 per μm at 7.86 eV, and at 7.98 eV all of them do, a spread of 0.11 eV. By axis, it is first reached at 7.86 eV across c and 7.98 eV along c.", "Up to 14 eV, the mean ε₂, smoothed by 0.1 eV, has peaks of 2.5 at 8.8 eV and 2.8 at 10.8 eV."]}, "run_times": {"this_property": ["HSE06 single point with band energies (42 atoms, 9 k-points, bands at 4 k-points): 34 s on 16 vCPUs (AMD EPYC).", "r²SCAN single point with independent-particle optics (42 atoms, 36 k-points, 318 bands, k·p interpolation between the k-points): 30 s on 16 vCPUs (AMD EPYC).", "r²SCAN single point with independent-particle optics (42 atoms, 36 k-points, 1 k-point for the optics, 103 empty bands): 26 s on 16 vCPUs (Intel Xeon).", "Together these used 24 vCPU-minutes."]}}